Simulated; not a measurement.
{"formula": "Dy3Ga5O12", "space_group": "Ia-3d", "property": "the electronic and static permittivities, Born charges and optical vibrations at Γ", "method": {"name": "the dielectric response, starting from the crystal as relaxed in HSEsol", "program": "our DFT code", "run_in": "HSEsol", "as_run": ["Our DFT code calculated the response to a field and the vibrations at Γ by perturbation theory in HSEsol, for the relaxed crystal. The force constants come from a coarser k-mesh than usual, and are corrected by the change that r²SCAN shows between the two."], "by_quantity": ["birefringence: HSEsol, of the electrons alone, at long wavelengths; in size", "refractive index: HSEsol, of the electrons alone, at long wavelengths"], "in_general": "Perturbation theory gives the electronic permittivity and, except in most magnets, the Born charges. Where it can't take the ground state's functional, another stands in. Harmonic vibrations give the ions' part. Against measurements, r²SCAN's electronic permittivity was typically 5% off (HSE06's 2%), at worst 31% high or 66% low, and the top frequency 3%. Across 120 crystals, r²SCAN's static permittivity was typically 4% off below 20, and 21% above. Our DFT code gives the electrons' response and force constants. A repeat uses VASP. Our own scripts take slopes where runs give only forces or Berry phases, impose symmetry and sum rules, find the modes, and apply Gonze and Lee's formulas.", "caveats": ["Our PAW files hold the 4f electrons of Dy in the core, as those of a trivalent ion, so its 4f moments and levels are left out unless a method treats that shell by name."]}, "notes": ["Our DFT code calculated the response to a field and the vibrations at Γ by perturbation theory in HSEsol, for the relaxed crystal. The force constants come from a coarser k-mesh than usual, and are corrected by the change that r²SCAN shows between the two."], "structure": {"cell": {"a": 12.168}, "sites": [["Dy", "24c", 0.125, 0, 0.25], ["Ga", "16a", 0, 0, 0], ["Ga", "24d", 0.375, 0, 0.25], ["O", "96h", 0.0276, 0.0559, 0.6499]], "relaxed_in": "HSEsol", "starting_structure": "a measured one from the Crystallography Open Database"}, "values": {"electronic_permittivity": 3.7, "static_permittivity": 12.1, "refractive_index": 1.923, "birefringence": 0, "lowest_optical_vibration_at_Γ_in_cm⁻¹": 87, "highest_vibration_at_Γ_without_the_longitudinal_shift_in_cm⁻¹": 772, "highest_vibration_at_Γ_with_the_longitudinal_shift_in_cm⁻¹": 772}, "notes_on_the_results": {"notes": ["Electronic permittivity ε∞, with the ions held: 3.70. Well below the gap and above the vibrations, the mean gives a refractive index of 1.923.", "Born charges in e, as means over directions: Dy +3.79, Ga1 +3.33, Ga2 +2.78 (principal values +2.60, +2.60 and +3.12), O −2.20 (principal values −2.50, −2.08 and −2.00).", "Static permittivity, with the ions free and the cell held: 12.1. Of the 8.38 that the ions add to the mean, 3.25 comes from the vibration at 317 cm⁻¹ (kinetic energy 74% O and 18% Ga), 1.06 from that at 383 cm⁻¹ (70% O and 30% Ga) and 1.05 from that at 378 cm⁻¹ (78% O and 21% Ga). The lowest vibration that adds 0.1 or more is at 111 cm⁻¹ (67% Ga, 18% Dy and 15% O), and adds 0.56. The polar vibrations' mean frequency, weighted by what each adds and taken over inverse squares, is 241 cm⁻¹.", "Optical vibrations at Γ, without the longitudinal shift, run from 87 to 772 cm⁻¹, and number 237. The lowest one's kinetic energy is 82% Dy and 11% Ga, and the highest one's 100% O. With the field that a long polar wave brings, the polar vibrations reach 736 cm⁻¹ at most, so the highest frequency is still the 772 of one that isn't polar."]}, "run_times": {"this_calculation": ["Our DFT code, HSEsol DFPT Γ-point phonons with their ground state (80 atoms, 2×2×2 k-mesh): 3.7 h on 32 vCPUs (AMD EPYC).", "Our DFT code, r²SCAN DFPT Γ-point phonons with their ground state, 2 runs (80 atoms): 20 min (2×2×2 k-mesh) and 38 min (3×3×3 k-mesh) on 16 vCPUs (AMD EPYC).", "Our DFT code, HSEsol single point (80 atoms, 2×2×2 k-mesh): 8.4 min on 16 vCPUs (AMD EPYC).", "Our DFT code, HSEsol DFPT permittivity and Born charges with their ground state (80 atoms, 2×2×2 k-mesh): 12 min on 32 vCPUs (AMD EPYC).", "Together these used 143 vCPU-hours."]}}